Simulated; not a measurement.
{"formula": "Tl2MnCrF6", "space_group": "I4/mmm", "property": "orbital make-up of the electronic states", "method": {"name": "r²SCAN+U (U = 1.7 eV on Mn and 1 eV on Cr), with Löwdin's projections of the states", "program": "our DFT code", "known_error": "In our tests on eleven compounds of Cr to Ni, VASP's U, which acts on other orbitals than our DFT code's, gave the d states 1 to 9 points more of the valence edge, in one made the lowest empty state another band's, and moved the d states' centre up by up to 0.4 eV and the anion's p down by up to 0.6 in the five where those were compared, while another choice of orbitals often changes a share by 10 to 60% of itself."}, "notes": ["Our DFT code projects the states on free atoms' orbitals, made orthogonal by Löwdin's method, and our own script averages over energy, so counts and shares are approximate.", "A shell's centre is the mean energy of the middle 80% of its filled states, over all its element's atoms, and its marks are the means around their 10% and 90% points. Its count includes its share of the bonds, so a formally empty shell has one too.", "What a shell has below the lowest energy that is counted, as in the 2s bands of N, O and F, is left out, so its count can be short.", "Energies are from the valence-band top, and states are counted down to −12 eV, or −17 for Tl 6s. A shell may have gaps between its marks, so its centre is a mean and needn't be a level. Weight in a distant band can pull a mark far out, and the centre too.", "The U lowers the filled states of the shell that it acts on and raises the empty ones, so these figures depend on its size.", "The shares of the highest filled and the lowest empty state are means over any states that are degenerate with them. Those within 0.3 eV can differ, since a flatter band nearby can outweigh that state.", "The rest of the states lies in shells that aren't named, such as most elements' outer s, or in no orbital, as between the atoms. Most metals' empty p shells aren't projected on, so their neighbours' counts and shares take in part of that weight.", "These states are calculated without spin–orbit coupling, which would split Tl 6p.", "The remaining notes are on the crystal's structure and ground state.", "In our tests on five chlorides and bromides, the gap in r²SCAN with a U was up to 1.5 eV too narrow. We have tested no fluoride, whose gap may be several eV too narrow.", "With spin–orbit coupling a gap in r²SCAN+U is usually too narrow, so it needn't be nearer the real one than the gap without.", "r²SCAN+U can choose the wrong magnetic order, or give one to a crystal that really has none."], "caution": "The crystal's structure or ground state is in some doubt; see the notes after the results.", "structure": {"cell": {"a": 5.837, "c": 9.017}, "sites": [["Tl", "4d", 0, 0.5, 0.25], ["Mn", "2a", 0, 0, 0], ["Cr", "2b", 0, 0, 0.5], ["F", "4e", 0, 0, 0.2301], ["F", "8h", 0.2587, 0.2587, 0]], "relaxed_in": "r²SCAN+U (U = 1.7 eV on Mn and 1 eV on Cr)", "starting_structure": "a calculated one from the Alexandria database"}, "values": {"filled_shells": {"Tl 6s": {"electrons_per_atom": 1.9, "centre_eV": -4.84, "lower_mark_eV": -7.4, "upper_mark_eV": -3.1}, "Tl 6p": {"electrons_per_atom": 0.5, "centre_eV": -5.93, "lower_mark_eV": -7.1, "upper_mark_eV": -3.7}, "Mn 3d": {"electrons_per_atom": 5.1, "centre_eV": -3.36, "lower_mark_eV": -6.7, "upper_mark_eV": -1.8}, "Cr 3d": {"electrons_per_atom": 4.3, "centre_eV": -1.61, "lower_mark_eV": -6.5, "upper_mark_eV": -0.1}, "F 2p": {"electrons_per_atom": 5.7, "centre_eV": -5.79, "lower_mark_eV": -7.3, "upper_mark_eV": -4.2}}, "shares_within_0.3_eV_of_the_valence_band_top_percent": {"Cr 3d": 79, "F 2p": 10, "Tl 6p": 2, "Mn 3d": 2, "Tl 6s": 1, "the rest": 7}, "shares_within_0.3_eV_of_the_conduction_band_bottom_percent": {"Tl 6p": 56, "Cr 3d": 22, "F 2p": 2, "Tl 6s": 1, "the rest": 18}, "shares_of_the_highest_filled_state_percent": {"Cr 3d": 80, "F 2p": 12, "Mn 3d": 2, "the rest": 6}, "shares_of_the_lowest_empty_state_percent": {"Tl 6p": 60, "Cr 3d": 19, "the rest": 20}}, "ground_state": {"method": "r²SCAN+U", "program": "our DFT code", "energy_above_hull_meV_per_atom": 25, "magnetic_order": "antiferromagnetic"}, "notes_on_the_results": {"notes": ["The remaining notes are on the crystal's structure and ground state.", "The electrons with a U may settle in several states, and this is the lowest that a search found in this cell."]}, "run_times": {"this_property": ["Our DFT code, r²SCAN+U single point with density of states (20 atoms, 75 k-points, 600-point k-mesh for the density of states, spin-polarised): 70 s on 16 vCPUs (Intel Xeon)."]}}